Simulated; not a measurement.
{"material": "ZrNi₃ on AlGaN₂(0001)", "family": "contacts to nitride semiconductors", "design": {"semiconductor": "AlGaN2", "face": "(0001)", "contact": "ZrNi3"}, "name": "ZrNi₃ on AlGaN₂(0001)", "semiconductor": "AlGaN2", "semiconductor_face": "(0001)", "contact": "ZrNi3", "contact_structure": "relaxed from COD 1523228", "contact_space_group": "P6_3/mmc", "spin": "none, so any magnetic order is left out", "terminating_element": null, "segregated_element": null, "method": "Periodic cells of alternating semiconductor and contact, each with two interfaces and its own orientation of the contact, which takes the strain. The learned potential PET-MAD chose each cell's endings and arrangement. Our DFT code then relaxed all but the semiconductor's middle in r²SCAN (PAW, 480 eV). A barrier joins r²SCAN's Fermi level to the bulk's HSE06 band edges through the electrostatic potential in that middle, with spin–orbit coupling in the valence edge. It is the named face's, and the interface energy is the mean of that face's and the opposite one's. The interface energy is against the bulk semiconductor and the strained contact, whose strain energy is the learned potential's, at the chemical potentials given, which are in the middle of any range that is left free, and against the pure element for any added atoms. That with no reservoir has each cell at the potentials that favour it least, of those that the two crystals allow with the difference between the two mixed elements held as given. A relaxation has settled once its forces are under 0.12 eV/Å and the next step promises under 0.03 eV, or once they are under 0.35 eV/Å and two steps have gained under 0.03 eV.", "check_against_measurements": {"summary": "This method failed its comparison with measurements on such contacts. Against published electron barriers of 13 contacts on GaN and AlN, it was 1.16 eV off (root mean square), though studies of n-type and p-type layers differ by more than that among themselves. Within one study, the difference between two contacts was 1.00 eV off, which is worse than the 0.42 eV of predicting none. AlGaN₂, BN, most compounds and interface energies are unchecked. That comparison came before the search was made to favour stoichiometric faces, and a rerun of most of its cases was still worse than predicting none. The calculated gaps of GaN and AlN are 3.15 and 5.61 eV, against a measured 3.43 (Liu et al., MRS Proceedings) and 6.02 (Physical Review B 82, 075208, 2010). So these values are this method's, and aren't known to be a real contact's.", "properties": {}}, "notes": ["across this face the ordered alloy is a stack of pure planes, and each face is tried with only three of its four endings, so which parent compound's layer the contact meets, and a surplus of up to a plane, needn't be a preference", "on this polar face the barrier is rough, as the potential's slope in the semiconductor's middle is followed in a straight line to the face", "every interface is clean and at 0 K; the search lets the outer 3 to 4 Å of each crystal mix, which for a reactive metal can take up most or all of the contact, as that may be only 11 Å thick", "the search is short and can miss the lowest arrangement, and the barriers have no image lowering or band bending", "the k-mesh is shifted to leave out the zone's centre, so states at a band's very edge aren't sampled; a negative barrier means that the Fermi level lies in the band, and its size is rough", "VASP supplied the band edges' small steps from the k-mesh to the true extrema, and the spin–orbit shift", "the two mixed elements' chemical potentials differ as the energies of formation of AlN and GaN do, or as nearly as the contact allows", "in choosing the cells, any more or less N than a stoichiometric face has was priced at whichever end of the semiconductor's range of chemical potentials favours it least", "AlGaN₂ is an ordered crystal, which stands for the alloy with equal parts", "the search could add or remove outer atoms, so the element that meets the contact needn't be the one that usually ends this face"], "caution": "Some of these results are doubtful; see the notes after them.", "electron_barrier_eV": 1.6, "hole_barrier_eV": 2.59, "hse06_band_gap_eV": 4.18, "interface_energy_J_per_m2": 1.38, "interface_energy_with_no_reservoir_J_per_m2": 1.85, "values_are": "means over the cells", "cells_without_a_result": 0, "barrier_standard_error_eV": 0.23, "barrier_standard_error_is": "from these cells' scatter", "chemical_potentials_against_the_elements_eV": {"Al": -2.6, "Ga": -0.65, "N": -0.65, "Zr": -0.89, "Ni": -0.3}, "cells": [{"contact_face": "(0001)", "contact_strains_percent": [3.4, 3.4], "area_angstrom2": 25.7, "formula": "Al12Ga15N27Ni23Zr8", "electron_barrier_eV": 1.82, "hole_barrier_eV": 2.36, "interface_energy_J_per_m2": 1.36, "rough_electron_barrier_at_the_opposite_face_eV": 1.15, "k_mesh": [6, 6, 1], "largest_force_eV_per_angstrom": 0.071, "relaxation_settled": true, "thickest_mixed_layer_angstrom": 2.0, "contact_atoms": 31, "contact_atoms_over_3.6_angstrom_from_the_semiconductors": 20, "structure_from_the_learned_potential": {"lattice_angstrom": [[0.0, 5.448, 0.0], [-4.718, -2.724, 0.0], [1.614, -1.863, 39.472]], "species": ["Zr", "Ni", "Ni", "Ni", "Ni", "Ni", "Ni", "Zr", "N", "N", "N", "Ga", "Ga", "Ga", "N", "N", "N", "Al", "Al", "Al", "N", "N", "N", "Ga", "Ga", "Ga", "N", "N", "N", "Al", "Al", "Al", "N", "N", "N", "Ga", "Ga", "Ga", "N", "N", "N", "Al", "Al", "Al", "N", "N", "N", "Ga", "Ga", "Ga", "Al", "N", "N", "N", "Al", "Al", "N", "N", "Ga", "N", "Ga", "Zr", "Ni", "Ni", "Ga", "Ni", "Ni", "Ni", "Zr", "Ni", "Ni", "Ni", "Zr", "Ni", "Ni", "Ni", "Zr", "Ni", "Ni", "Ni", "Zr", "Ni", "Ni", "Ni", "Zr"], "cartesian_positions_angstrom": [[-3.142, 3.63, -14.452], [-0.681, 2.366, -14.407], [-0.752, 4.857, -14.407], [-3.28, 0.947, -14.407], [-3.894, -0.317, -12.413], [-1.47, 3.533, -12.414], [-4.065, 2.232, -12.414], [-1.569, 0.908, -12.26], [-0.051, 0.029, -10.573], [-1.573, 2.663, -10.572], [-3.094, 0.027, -10.571], [-1.575, 4.487, -9.847], [-4.672, -0.886, -9.847], [-3.188, 1.842, -9.847], [-1.573, 4.532, -7.908], [-4.711, -0.906, -7.908], [-3.151, 1.82, -7.908], [-3.143, 0.001, -7.309], [-0.003, 0.0, -7.309], [-1.572, 2.72, -7.309], [-3.145, 0.001, -5.435], [-0.003, 0.001, -5.435], [-1.574, 2.723, -5.435], [-4.718, -0.907, -4.75], [-1.573, 4.54, -4.75], [-3.147, 1.817, -4.75], [-4.718, -0.908, -2.798], [-1.573, 4.54, -2.798], [-3.145, 1.816, -2.798], [-3.145, 0.0, -2.226], [0.0, 0.0, -2.226], [-1.573, 2.724, -2.226], [-3.145, 0.0, -0.334], [0.0, 0.0, -0.334], [-1.573, 2.724, -0.334], [-4.718, -0.908, 0.334], [-1.573, 4.54, 0.334], [-3.145, 1.816, 0.334], [-4.718, -0.908, 2.3], [-1.573, 4.54, 2.3], [-3.145, 1.816, 2.3], [-3.145, 0.0, 2.872], [0.0, 0.0, 2.872], [-1.573, 2.724, 2.872], [-3.148, -0.001, 4.77], [-0.004, 0.003, 4.774], [-1.572, 2.728, 4.771], [-4.72, -0.904, 5.427], [-1.576, 4.543, 5.427], [-3.145, 1.816, 5.418], [-1.587, 2.725, 7.954], [-3.145, 1.813, 7.384], [-1.578, 4.543, 7.404], [-0.004, 1.822, 7.406], [-4.71, 2.722, 7.938], [-3.148, 0.008, 7.966], [-4.68, 2.715, 9.833], [-3.151, 0.001, 9.881], [-0.04, 1.803, 10.589], [-1.619, 2.719, 9.869], [-1.532, -0.892, 10.602], [-3.169, 1.794, 10.966], [-0.889, 3.108, 12.642], [-0.898, 0.553, 12.679], [-3.122, -0.965, 12.935], [-2.294, 0.439, 14.713], [-2.29, 3.085, 14.713], [-0.042, 1.782, 14.679], [0.088, 4.492, 14.686], [-1.666, -0.958, 16.727], [0.906, 0.541, 16.727], [0.903, 2.998, 16.732], [-1.528, 1.766, 16.865], [-2.393, 3.268, 18.841], [-2.395, 0.268, 18.842], [0.204, 1.769, 18.843], [0.045, 4.493, 18.813], [-1.663, -0.956, 20.904], [0.899, 0.522, 20.905], [0.897, 3.015, 20.906], [-1.528, 1.768, 20.906], [-2.382, 3.264, 22.972], [-2.397, 0.281, 22.972], [0.194, 1.76, 22.972], [0.044, 4.492, 22.983]]}, "structure_relaxed_in_r2scan": {"lattice_angstrom": [[0.0, 5.448, 0.0], [-4.718, -2.724, 0.0], [1.627, -1.857, 39.519]], "species": ["Zr", "Ni", "Ni", "Ni", "Ni", "Ni", "Ni", "Zr", "N", "N", "N", "Ga", "Ga", "Ga", "N", "N", "N", "Al", "Al", "Al", "N", "N", "N", "Ga", "Ga", "Ga", "N", "N", "N", "Al", "Al", "Al", "N", "N", "N", "Ga", "Ga", "Ga", "N", "N", "N", "Al", "Al", "Al", "N", "N", "N", "Ga", "Ga", "Ga", "Al", "N", "N", "N", "Al", "Al", "N", "N", "Ga", "N", "Ga", "Zr", "Ni", "Ni", "Ga", "Ni", "Ni", "Ni", "Zr", "Ni", "Ni", "Ni", "Zr", "Ni", "Ni", "Ni", "Zr", "Ni", "Ni", "Ni", "Zr", "Ni", "Ni", "Ni", "Zr"], "cartesian_positions_angstrom": [[-3.143, 3.634, -14.462], [-0.69, 2.366, -14.407], [-0.751, 4.868, -14.407], [-3.27, 0.944, -14.407], [-3.867, -0.332, -12.416], [-1.5, 3.517, -12.416], [-4.068, 2.27, -12.416], [-1.574, 0.912, -12.264], [-0.041, 0.026, -10.541], [-1.572, 2.676, -10.542], [-3.102, 0.024, -10.543], [-1.573, 4.489, -9.853], [-4.672, -0.882, -9.852], [-3.189, 1.843, -9.853], [-1.572, 4.534, -7.892], [-4.712, -0.905, -7.892], [-3.15, 1.82, -7.892], [-3.142, 0.002, -7.313], [-0.002, 0.002, -7.314], [-1.572, 2.722, -7.313], [-3.144, 0.001, -5.425], [-0.001, 0.001, -5.425], [-1.572, 2.723, -5.425], [-4.717, -0.908, -4.756], [-1.572, 4.54, -4.756], [-3.146, 1.817, -4.756], [-4.718, -0.908, -2.798], [-1.573, 4.54, -2.798], [-3.145, 1.816, -2.798], [-3.145, 0.0, -2.226], [0.0, 0.0, -2.226], [-1.573, 2.724, -2.226], [-3.145, 0.0, -0.334], [0.0, 0.0, -0.334], [-1.573, 2.724, -0.334], [-4.718, -0.908, 0.334], [-1.573, 4.54, 0.334], [-3.145, 1.816, 0.334], [-4.718, -0.908, 2.3], [-1.573, 4.54, 2.3], [-3.145, 1.816, 2.3], [-3.145, 0.0, 2.872], [0.0, 0.0, 2.872], [-1.573, 2.724, 2.872], [-3.15, -0.005, 4.76], [-0.006, -0.001, 4.765], [-1.576, 2.723, 4.765], [-4.721, -0.909, 5.431], [-1.58, 4.54, 5.429], [-3.15, 1.809, 5.421], [-1.593, 2.72, 7.948], [-3.156, 1.802, 7.373], [-1.584, 4.54, 7.393], [-0.008, 1.816, 7.396], [-4.72, 2.718, 7.95], [-3.154, -0.004, 7.984], [-4.691, 2.713, 9.832], [-3.159, -0.015, 9.892], [-0.075, 1.809, 10.654], [-1.635, 2.722, 9.828], [-1.526, -0.905, 10.676], [-3.159, 1.796, 10.911], [-0.903, 3.114, 12.683], [-0.94, 0.592, 12.704], [-3.137, -0.977, 12.96], [-2.255, 0.418, 14.744], [-2.243, 3.127, 14.758], [-0.024, 1.804, 14.721], [0.157, 4.522, 14.675], [-1.626, -0.944, 16.756], [0.921, 0.548, 16.751], [0.915, 3.024, 16.752], [-1.516, 1.773, 16.882], [-2.368, 3.271, 18.866], [-2.373, 0.286, 18.867], [0.207, 1.782, 18.87], [0.066, 4.507, 18.838], [-1.642, -0.944, 20.936], [0.915, 0.532, 20.936], [0.91, 3.027, 20.936], [-1.514, 1.777, 20.946], [-2.364, 3.267, 23.011], [-2.378, 0.297, 23.012], [0.2, 1.773, 23.01], [0.06, 4.505, 23.03]]}}, {"contact_face": "(10-10)", "contact_strains_percent": [3.4, -1.7], "area_angstrom2": 68.5, "formula": "Al32Ga40N76Ni56Zr24", "electron_barrier_eV": 1.37, "hole_barrier_eV": 2.82, "interface_energy_J_per_m2": 1.4, "rough_electron_barrier_at_the_opposite_face_eV": 1.63, "k_mesh": [6, 2, 1], "largest_force_eV_per_angstrom": 0.224, "relaxation_settled": true, "thickest_mixed_layer_angstrom": 1.0, "contact_atoms": 80, "contact_atoms_over_3.6_angstrom_from_the_semiconductors": 51, "structure_from_the_learned_potential": {"lattice_angstrom": [[0.0, 5.448, 0.0], [-12.582, 0.0, 0.0], [-6.169, 1.37, 40.083]], "species": ["Ni", "Ni", "Ni", "Ni", "Ni", "Ni", "Ni", "Ni", "Ni", "Zr", "Zr", "Zr", "N", "N", "Zr", "Zr", "Zr", "N", "N", "N", "N", "N", "N", "N", "N", "Ga", "Ga", "Ga", "Ga", "Ga", "Ga", "Ga", "Ga", "N", "N", "N", "N", "N", "N", "N", "N", "Al", "Al", "Al", "Al", "Al", "Al", "Al", "Al", "N", "N", "N", "N", "N", "N", "N", "N", "Ga", "Ga", "Ga", "Ga", "Ga", "Ga", "Ga", "Ga", "N", "N", "N", "N", "N", "N", "N", "N", "Al", "Al", "Al", "Al", "Al", "Al", "Al", "Al", "N", "N", "N", "N", "N", "N", "N", "N", "Ga", "Ga", "Ga", "Ga", "Ga", "Ga", "Ga", "Ga", "N", "N", "N", "N", "N", "N", "N", "N", "Al", "Al", "Al", "Al", "Al", "Al", "Al", "Al", "N", "N", "N", "N", "N", "N", "N", "N", "Ga", "Ga", "Ga", "Ga", "Ga", "Ga", "Ga", "Ga", "Al", "N", "N", "Al", "Al", "N", "N", "N", "N", "Al", "Al", "N", "N", "Al", "Al", "Al", "N", "Ga", "N", "Ga", "N", "Ga", "N", "N", "Ga", "Ga", "N", "N", "N", "Ga", "Ga", "Ga", "Zr", "N", "Zr", "Ni", "Zr", "Ni", "N", "Zr", "Zr", "Zr", "Ni", "Ni", "Ni", "Ni", "Ni", "Ni", "Ni", "Ni", "Ni", "Ni", "Ni", "Ni", "Ni", "Ni", "Ni", "Ni", "Ni", "Ni", "Zr", "Zr", "Zr", "Zr", "Zr", "Zr", "Ni", "Ni", "Ni", "Ni", "Ni", "Ni", "Ni", "Ni", "Ni", "Ni", "Ni", "Ni", "Ni", "Ni", "Ni", "Ni", "Ni", "Ni", "Zr", "Zr", "Zr", "Zr", "Zr", "Zr", "Ni", "Ni", "Ni", "Ni", "Ni", "Ni", "Ni", "Ni", "Ni"], "cartesian_positions_angstrom": [[-7.955, 5.24, -14.549], [-12.182, 2.885, -14.539], [-3.77, 2.783, -14.491], [-3.788, 5.272, -14.472], [-7.951, 2.769, -14.297], [-12.192, 5.348, -14.313], [-1.728, 4.047, -13.903], [-10.082, 4.07, -13.833], [-5.81, 4.048, -13.833], [-5.825, 1.31, -13.443], [-10.092, 1.349, -13.401], [-1.73, 1.301, -13.468], [-12.252, 1.555, -13.15], [-7.914, 1.124, -13.145], [-3.656, 3.955, -12.167], [-7.92, 4.482, -12.136], [-12.397, 3.654, -12.091], [-1.544, 2.678, -10.724], [-4.682, 2.769, -10.611], [-11.046, 2.722, -10.59], [-12.565, 5.284, -10.571], [-3.193, 5.368, -10.576], [-7.866, 2.934, -10.511], [-6.383, 0.038, -10.552], [-9.35, 0.018, -10.541], [-6.325, 1.89, -9.971], [-9.402, 1.87, -9.966], [-3.136, 1.763, -9.954], [-12.573, 1.666, -9.932], [-1.593, 4.48, -9.841], [-10.895, 4.55, -9.828], [-4.856, 4.599, -9.773], [-7.863, 4.648, -9.551], [-3.14, 1.801, -7.974], [-6.29, 1.834, -7.946], [-9.429, 1.826, -7.943], [-0.004, 1.783, -7.963], [-1.582, 4.511, -7.917], [-10.99, 4.54, -7.894], [-4.739, 4.553, -7.87], [-7.86, 4.571, -7.708], [-11.008, 2.71, -7.35], [-4.716, 2.714, -7.341], [-1.57, 2.691, -7.344], [-0.0, 5.43, -7.332], [-3.141, -0.001, -7.327], [-7.864, 2.706, -7.292], [-9.464, 0.042, -7.258], [-6.273, 0.053, -7.245], [-9.454, 0.013, -5.396], [-11.018, 2.72, -5.456], [-6.278, 5.465, -5.388], [-7.864, 2.717, -5.415], [-3.14, 5.449, -5.448], [-4.71, 2.723, -5.452], [-0.007, -0.006, -5.45], [-1.573, 2.715, -5.457], [-11.022, 4.533, -4.755], [-12.584, 1.81, -4.763], [-7.866, 4.546, -4.752], [-9.446, 1.828, -4.742], [-4.707, 4.538, -4.752], [-6.283, 1.832, -4.738], [-1.573, 4.532, -4.764], [-3.143, 1.814, -4.759], [-11.009, 4.54, -2.798], [-12.582, 1.816, -2.798], [-7.864, 4.54, -2.798], [-9.436, 1.816, -2.798], [-4.718, 4.54, -2.798], [-6.291, 1.816, -2.798], [-1.573, 4.54, -2.798], [-3.145, 1.816, -2.798], [-9.436, 0.0, -2.226], [-11.009, 2.724, -2.226], [-6.291, 5.448, -2.226], [-7.864, 2.724, -2.226], [-3.145, 5.448, -2.226], [-4.718, 2.724, -2.226], [0.0, 0.0, -2.226], [-1.573, 2.724, -2.226], [-9.436, 0.0, -0.334], [-11.009, 2.724, -0.334], [-6.291, 5.448, -0.334], [-7.864, 2.724, -0.334], [-3.145, 5.448, -0.334], [-4.718, 2.724, -0.334], [0.0, 0.0, -0.334], [-1.573, 2.724, -0.334], [-11.009, 4.54, 0.334], [-12.582, 1.816, 0.334], [-7.864, 4.54, 0.334], [-9.436, 1.816, 0.334], [-4.718, 4.54, 0.334], [-6.291, 1.816, 0.334], [-1.573, 4.54, 0.334], [-3.145, 1.816, 0.334], [-11.009, 4.54, 2.3], [-12.582, 1.816, 2.3], [-7.864, 4.54, 2.3], [-9.436, 1.816, 2.3], [-4.718, 4.54, 2.3], [-6.291, 1.816, 2.3], [-1.573, 4.54, 2.3], [-3.145, 1.816, 2.3], [-9.436, 0.0, 2.872], [-11.009, 2.724, 2.872], [-6.291, 5.448, 2.872], [-7.864, 2.724, 2.872], [-3.145, 5.448, 2.872], [-4.718, 2.724, 2.872], [0.0, 0.0, 2.872], [-1.573, 2.724, 2.872], [-9.437, -0.012, 4.769], [-11.02, 2.731, 4.773], [-6.276, 5.441, 4.757], [-7.858, 2.722, 4.771], [-3.156, 5.459, 4.784], [-4.699, 2.734, 4.781], [-0.01, 0.0, 4.837], [-1.588, 2.727, 4.784], [-10.987, 4.533, 5.399], [-12.596, 1.853, 5.404], [-7.84, 4.548, 5.402], [-9.437, 1.81, 5.378], [-4.719, 4.543, 5.457], [-6.268, 1.804, 5.396], [-1.624, 4.531, 5.425], [-3.151, 1.811, 5.47], [-6.281, 5.462, 7.998], [-9.458, 1.802, 7.318], [-6.264, 1.792, 7.344], [-0.026, 5.461, 7.64], [-3.169, 5.464, 8.083], [-0.007, 1.834, 7.415], [-3.126, 1.817, 7.458], [-7.846, 4.551, 7.371], [-11.01, 4.534, 7.498], [-7.852, 2.696, 7.804], [-9.381, 0.033, 7.931], [-4.708, 4.551, 7.446], [-1.597, 4.543, 7.461], [-10.984, 2.665, 7.969], [-4.734, 2.722, 7.969], [-1.573, 2.73, 8.049], [-7.891, 2.616, 9.617], [-7.882, 4.33, 10.35], [-9.396, 0.012, 9.854], [-10.983, 4.544, 10.156], [-10.961, 2.684, 9.864], [-4.81, 4.444, 10.676], [-4.784, 2.703, 9.836], [-1.518, 2.748, 9.929], [-1.748, 4.454, 10.846], [-9.327, 1.826, 10.676], [-3.189, 5.477, 10.025], [-6.344, 5.445, 9.96], [-12.518, 5.501, 10.708], [-12.521, 2.05, 10.806], [-6.378, 1.887, 10.613], [-3.184, 1.917, 10.635], [-7.538, 5.638, 12.794], [-12.216, 2.902, 12.604], [-3.477, 5.573, 12.924], [-7.949, 2.85, 12.534], [-12.31, 5.07, 12.879], [-3.444, 2.902, 12.807], [-9.015, 4.212, 13.337], [-10.368, 2.588, 13.895], [-1.286, 2.624, 14.135], [-5.701, 2.772, 14.08], [-10.058, 5.394, 14.35], [-1.546, 5.398, 14.609], [-5.67, 5.5, 14.499], [-7.882, 4.121, 14.952], [-7.875, 1.335, 15.002], [-3.61, 4.14, 15.071], [-3.607, 1.353, 15.11], [-12.06, 1.067, 15.254], [-12.054, 4.166, 15.316], [-1.57, 4.098, 16.601], [-5.775, 4.169, 16.452], [-9.938, 4.152, 16.494], [-1.558, 1.267, 16.598], [-5.764, 1.304, 16.485], [-9.937, 1.23, 16.436], [-3.673, 5.439, 17.172], [-7.846, 5.436, 17.074], [-12.04, 5.4, 17.385], [-3.684, 2.725, 17.345], [-7.858, 2.717, 17.277], [-12.003, 2.662, 17.377], [-1.596, 5.415, 18.898], [-5.772, 5.434, 18.823], [-9.885, 5.42, 18.834], [-1.564, 2.692, 18.979], [-5.767, 2.708, 18.954], [-9.923, 2.696, 18.97], [-3.675, 3.943, 19.678], [-7.838, 3.935, 19.658], [-12.034, 3.944, 19.68], [-3.673, 1.46, 19.674], [-7.839, 1.472, 19.657], [-12.034, 1.43, 19.684], [-1.564, 1.451, 21.093], [-5.753, 1.465, 21.072], [-9.939, 1.451, 21.075], [-1.565, 3.93, 21.095], [-5.754, 3.953, 21.071], [-9.939, 3.942, 21.075], [-3.66, 2.7, 21.786], [-7.845, 2.705, 21.779], [-12.045, 2.687, 21.782], [-3.664, 5.426, 21.906], [-7.84, 5.432, 21.871], [-12.043, 5.408, 21.89], [-1.562, 2.696, 23.428], [-5.741, 2.709, 23.42], [-9.957, 2.689, 23.422], [-1.559, 5.377, 23.542], [-5.755, 5.474, 23.541], [-9.944, 5.416, 23.483], [-3.674, 1.263, 24.252], [-7.848, 1.282, 24.215], [-12.031, 1.235, 24.216], [-3.638, 4.146, 24.261], [-7.859, 4.129, 24.18], [-12.053, 4.122, 24.256]]}, "structure_relaxed_in_r2scan": {"lattice_angstrom": [[0.0, 5.448, 0.0], [-12.582, 0.0, 0.0], [-6.151, 1.35, 39.963]], "species": ["Ni", "Ni", "Ni", "Ni", "Ni", "Ni", "Ni", "Ni", "Ni", "Zr", "Zr", "Zr", "N", "N", "Zr", "Zr", "Zr", "N", "N", "N", "N", "N", "N", "N", "N", "Ga", "Ga", "Ga", "Ga", "Ga", "Ga", "Ga", "Ga", "N", "N", "N", "N", "N", "N", "N", "N", "Al", "Al", "Al", "Al", "Al", "Al", "Al", "Al", "N", "N", "N", "N", "N", "N", "N", "N", "Ga", "Ga", "Ga", "Ga", "Ga", "Ga", "Ga", "Ga", "N", "N", "N", "N", "N", "N", "N", "N", "Al", "Al", "Al", "Al", "Al", "Al", "Al", "Al", "N", "N", "N", "N", "N", "N", "N", "N", "Ga", "Ga", "Ga", "Ga", "Ga", "Ga", "Ga", "Ga", "N", "N", "N", "N", "N", "N", "N", "N", "Al", "Al", "Al", "Al", "Al", "Al", "Al", "Al", "N", "N", "N", "N", "N", "N", "N", "N", "Ga", "Ga", "Ga", "Ga", "Ga", "Ga", "Ga", "Ga", "Al", "N", "N", "Al", "Al", "N", "N", "N", "N", "Al", "Al", "N", "N", "Al", "Al", "Al", "N", "Ga", "N", "Ga", "N", "Ga", "N", "N", "Ga", "Ga", "N", "N", "N", "Ga", "Ga", "Ga", "Zr", "N", "Zr", "Ni", "Zr", "Ni", "N", "Zr", "Zr", "Zr", "Ni", "Ni", "Ni", "Ni", "Ni", "Ni", "Ni", "Ni", "Ni", "Ni", "Ni", "Ni", "Ni", "Ni", "Ni", "Ni", "Ni", "Ni", "Zr", "Zr", "Zr", "Zr", "Zr", "Zr", "Ni", "Ni", "Ni", "Ni", "Ni", "Ni", "Ni", "Ni", "Ni", "Ni", "Ni", "Ni", "Ni", "Ni", "Ni", "Ni", "Ni", "Ni", "Zr", "Zr", "Zr", "Zr", "Zr", "Zr", "Ni", "Ni", "Ni", "Ni", "Ni", "Ni", "Ni", "Ni", "Ni"], "cartesian_positions_angstrom": [[-7.971, 5.237, -14.566], [-12.202, 2.907, -14.561], [-3.792, 2.784, -14.471], [-3.797, 5.301, -14.452], [-7.967, 2.772, -14.311], [-12.217, 5.37, -14.34], [-1.744, 4.064, -13.914], [-10.106, 4.082, -13.846], [-5.823, 4.057, -13.85], [-5.88, 1.3, -13.494], [-10.11, 1.354, -13.474], [-1.717, 1.343, -13.499], [-12.246, 1.579, -13.16], [-7.956, 1.125, -13.146], [-3.675, 3.981, -12.179], [-8.016, 4.512, -12.158], [-12.313, 3.658, -12.126], [-1.544, 2.667, -10.678], [-4.678, 2.787, -10.581], [-11.046, 2.729, -10.548], [-12.55, 5.282, -10.556], [-3.196, 5.366, -10.555], [-7.872, 2.942, -10.498], [-6.384, 0.048, -10.512], [-9.343, 0.016, -10.491], [-6.324, 1.9, -9.976], [-9.399, 1.872, -9.959], [-3.14, 1.766, -9.955], [-12.579, 1.671, -9.935], [-1.586, 4.472, -9.861], [-10.901, 4.554, -9.807], [-4.852, 4.603, -9.769], [-7.844, 4.645, -9.55], [-3.142, 1.801, -7.951], [-6.291, 1.84, -7.921], [-9.429, 1.83, -7.916], [-0.006, 1.783, -7.94], [-1.58, 4.512, -7.906], [-10.992, 4.541, -7.863], [-4.736, 4.554, -7.852], [-7.859, 4.571, -7.694], [-11.01, 2.708, -7.349], [-4.715, 2.717, -7.342], [-1.572, 2.694, -7.349], [-0.005, 5.43, -7.333], [-3.138, -0.001, -7.332], [-7.862, 2.712, -7.292], [-9.459, 0.041, -7.262], [-6.273, 0.054, -7.252], [-9.45, 0.012, -5.384], [-11.017, 2.719, -5.44], [-6.277, 5.465, -5.379], [-7.864, 2.717, -5.4], [-3.139, 5.449, -5.435], [-4.71, 2.723, -5.437], [-0.007, -0.006, -5.435], [-1.572, 2.715, -5.444], [-11.02, 4.533, -4.762], [-12.584, 1.809, -4.769], [-7.864, 4.546, -4.761], [-9.445, 1.827, -4.748], [-4.706, 4.538, -4.761], [-6.282, 1.831, -4.745], [-1.573, 4.531, -4.77], [-3.142, 1.814, -4.766], [-11.009, 4.54, -2.798], [-12.582, 1.816, -2.798], [-7.864, 4.54, -2.798], [-9.436, 1.816, -2.798], [-4.718, 4.54, -2.798], [-6.291, 1.816, -2.798], [-1.573, 4.54, -2.798], [-3.145, 1.816, -2.798], [-9.436, 0.0, -2.226], [-11.009, 2.724, -2.226], [-6.291, 5.448, -2.226], [-7.864, 2.724, -2.226], [-3.145, 5.448, -2.226], [-4.718, 2.724, -2.226], [0.0, 0.0, -2.226], [-1.573, 2.724, -2.226], [-9.436, 0.0, -0.334], [-11.009, 2.724, -0.334], [-6.291, 5.448, -0.334], [-7.864, 2.724, -0.334], [-3.145, 5.448, -0.334], [-4.718, 2.724, -0.334], [0.0, 0.0, -0.334], [-1.573, 2.724, -0.334], [-11.009, 4.54, 0.334], [-12.582, 1.816, 0.334], [-7.864, 4.54, 0.334], [-9.436, 1.816, 0.334], [-4.718, 4.54, 0.334], [-6.291, 1.816, 0.334], [-1.573, 4.54, 0.334], [-3.145, 1.816, 0.334], [-11.009, 4.54, 2.3], [-12.582, 1.816, 2.3], [-7.864, 4.54, 2.3], [-9.436, 1.816, 2.3], [-4.718, 4.54, 2.3], [-6.291, 1.816, 2.3], [-1.573, 4.54, 2.3], [-3.145, 1.816, 2.3], [-9.436, 0.0, 2.872], [-11.009, 2.724, 2.872], [-6.291, 5.448, 2.872], [-7.864, 2.724, 2.872], [-3.145, 5.448, 2.872], [-4.718, 2.724, 2.872], [0.0, 0.0, 2.872], [-1.573, 2.724, 2.872], [-9.45, -0.017, 4.76], [-11.026, 2.734, 4.774], [-6.281, 5.437, 4.743], [-7.861, 2.72, 4.755], [-3.142, 5.452, 4.77], [-4.705, 2.73, 4.76], [-0.005, 0.001, 4.777], [-1.574, 2.733, 4.783], [-11.026, 4.546, 5.452], [-12.594, 1.81, 5.443], [-7.853, 4.548, 5.398], [-9.448, 1.809, 5.375], [-4.711, 4.544, 5.439], [-6.273, 1.802, 5.388], [-1.579, 4.55, 5.459], [-3.143, 1.814, 5.447], [-6.278, 5.461, 7.99], [-9.448, 1.798, 7.304], [-6.275, 1.792, 7.317], [-0.043, 5.471, 8.054], [-3.17, 5.459, 8.041], [-0.006, 1.805, 7.417], [-3.144, 1.819, 7.409], [-7.845, 4.55, 7.346], [-11.028, 4.549, 7.472], [-7.856, 2.697, 7.814], [-9.393, 0.02, 7.928], [-4.717, 4.546, 7.4], [-1.582, 4.561, 7.443], [-10.988, 2.678, 7.938], [-4.742, 2.719, 7.949], [-1.578, 2.735, 7.991], [-7.873, 2.615, 9.621], [-7.817, 4.33, 10.37], [-9.348, -0.002, 9.849], [-10.906, 4.505, 10.2], [-10.927, 2.665, 9.826], [-4.784, 4.414, 10.668], [-4.791, 2.687, 9.804], [-1.554, 2.743, 9.859], [-1.747, 4.465, 10.754], [-9.318, 1.812, 10.661], [-3.211, 5.47, 9.952], [-6.294, 5.438, 9.919], [-12.554, 5.495, 10.192], [-12.544, 2.04, 10.671], [-6.358, 1.863, 10.626], [-3.186, 1.892, 10.583], [-7.623, 5.654, 12.782], [-12.239, 2.862, 12.471], [-3.437, 5.548, 12.858], [-7.916, 2.876, 12.48], [-12.386, 5.054, 12.724], [-3.425, 2.867, 12.737], [-9.01, 4.124, 13.338], [-10.426, 2.575, 13.742], [-1.297, 2.603, 14.066], [-5.646, 2.75, 13.961], [-10.1, 5.373, 14.201], [-1.518, 5.396, 14.52], [-5.667, 5.487, 14.411], [-7.847, 4.067, 14.882], [-7.86, 1.343, 14.932], [-3.596, 4.134, 14.991], [-3.594, 1.335, 15.033], [-12.056, 1.04, 15.147], [-12.073, 4.156, 15.185], [-1.564, 4.1, 16.509], [-5.775, 4.144, 16.366], [-9.951, 4.144, 16.379], [-1.556, 1.254, 16.515], [-5.759, 1.306, 16.402], [-9.934, 1.217, 16.315], [-3.671, 5.43, 17.085], [-7.844, 5.428, 16.994], [-12.048, 5.38, 17.28], [-3.668, 2.719, 17.239], [-7.874, 2.707, 17.196], [-12.006, 2.64, 17.251], [-1.587, 5.405, 18.799], [-5.764, 5.424, 18.712], [-9.907, 5.411, 18.726], [-1.561, 2.684, 18.876], [-5.766, 2.698, 18.83], [-9.931, 2.688, 18.858], [-3.673, 3.937, 19.563], [-7.842, 3.934, 19.538], [-12.036, 3.928, 19.562], [-3.671, 1.449, 19.558], [-7.842, 1.454, 19.535], [-12.036, 1.426, 19.568], [-1.564, 1.44, 20.98], [-5.756, 1.456, 20.948], [-9.942, 1.441, 20.957], [-1.565, 3.922, 20.984], [-5.757, 3.945, 20.944], [-9.941, 3.933, 20.959], [-3.661, 2.692, 21.668], [-7.848, 2.697, 21.652], [-12.045, 2.677, 21.666], [-3.665, 5.418, 21.773], [-7.848, 5.424, 21.744], [-12.04, 5.398, 21.764], [-1.56, 2.691, 23.298], [-5.751, 2.7, 23.28], [-9.953, 2.681, 23.303], [-1.557, 5.367, 23.402], [-5.762, 5.468, 23.396], [-9.945, 5.408, 23.369], [-3.672, 1.261, 24.087], [-7.855, 1.276, 24.074], [-12.031, 1.235, 24.067], [-3.644, 4.134, 24.095], [-7.864, 4.127, 24.039], [-12.047, 4.109, 24.107]]}}], "notes_on_the_results": {"notes": ["in 1 of its 2 cells the two crystals have mixed, so the interface isn't abrupt: the barrier there is that of the mixed layer found, and not of the contact's own crystal and face, and the interface energy includes the heat of that reaction, as far as this thin cell and short search let it go", "the search could add or remove atoms at the chemical potentials given, as if from a reservoir, and the interface energy includes what that gained; had the two crystals been their only source, with pure elements left over or the alloy's proportions shifted, the same cells would give 1.85 J/m², or less if those elements reacted in turn"]}, "run_times": ["structure search with the learned potential PET-MAD, 2 runs (85 to 228 atoms): 505 to 1,296 s each on 16 vCPUs (AMD EPYC).", "r²SCAN relaxation in our DFT code, 2 runs (85 to 228 atoms): 287 to 1,122 s each on 16 vCPUs (AMD EPYC, Intel Xeon).", "r²SCAN single point in our DFT code (85 atoms): 733 s on 16 vCPUs (AMD EPYC).", "r²SCAN single point in our DFT code (228 atoms): 355 s on 16 vCPUs (Intel Xeon)."]}